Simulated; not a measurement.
{"material": "YSn₃ on BeTe(001)", "family": "metallic compounds on III–V and II–VI semiconductors", "design": {"semiconductor": "BeTe", "face": "(001)", "contact": "YSn3"}, "name": "YSn₃ on BeTe(001)", "semiconductor": "BeTe", "semiconductor_face": "(001)", "contact": "YSn3", "contact_structure": "relaxed from COD 4343790", "contact_space_group": "Pm-3m", "spin": "none, so any magnetic order is left out", "terminating_element": null, "segregated_element": null, "method": "Periodic cells of alternating semiconductor and contact, each with two interfaces and its own orientation of the contact, which takes the strain. The learned potential PET-MAD chose each cell's endings and arrangement. Our DFT code then relaxed all but the semiconductor's middle in r²SCAN (PAW, 480 eV). A barrier joins r²SCAN's Fermi level to the bulk's HSE06 band edges through the electrostatic potential in that middle, with spin–orbit coupling in the valence edge. It and the interface energy are means of the cell's two interfaces. The interface energy is against the bulk semiconductor and the strained contact, whose strain energy is the learned potential's, at the chemical potentials given, which are in the middle of any range that is left free, and against the pure element for any added atoms. That with no reservoir has each cell at the potentials that favour it least, of those that the two crystals allow. A relaxation has settled once its forces are under 0.12 eV/Å and the next step promises under 0.03 eV, or once they are under 0.35 eV/Å and two steps have gained under 0.03 eV.", "check_against_measurements": {"summary": "This method failed its comparison with measurements on such contacts. Against 47 published barriers of cleanly laid contacts on III–V crystals, nearly all pure metals and two on an antimony-covered face, it was 0.30 eV off (root mean square), and 0.19 eV too low on average. The difference between two contacts on one crystal was 0.22 eV off, which is worse than the 0.17 eV of predicting none, though the difference between two semiconductors under one metal did beat that. These compounds, the ordered alloys and interface energies are unchecked. So these values are this method's, and aren't known to be a real contact's.", "properties": {}}, "notes": ["every interface is clean and at 0 K; the search lets the outer 3 to 4 Å of each crystal mix, which for a reactive metal can take up most or all of the contact, as that may be only 11 Å thick", "the search is short and can miss the lowest arrangement, and the barriers have no image lowering or band bending", "the k-mesh is shifted to leave out the zone's centre, so states at a band's very edge aren't sampled; a negative barrier means that the Fermi level lies in the band, and its size is rough", "VASP supplied the band edges' small steps from the k-mesh to the true extrema, and the spin–orbit shift", "the comparison with measurements above has no II–VI crystal; in a separate one, electron barriers on ZnS, ZnTe and CdTe were nearly 0.4 eV too low"], "caution": "Some of these results are doubtful; see the notes after them.", "electron_barrier_eV": 1.36, "hole_barrier_eV": 1.04, "hse06_band_gap_eV": 2.41, "interface_energy_J_per_m2": -0.19, "interface_energy_with_no_reservoir_J_per_m2": 0.5, "values_are": "means over the cells", "cells_without_a_result": 0, "barrier_standard_error_eV": 0.27, "barrier_standard_error_is": "from these cells' scatter", "chemical_potentials_against_the_elements_eV": {"Be": -0.47, "Te": -0.47, "Y": -1.0, "Sn": -0.33}, "cells": [{"contact_face": "(100)", "contact_strains_percent": [-4.7, -4.7], "area_angstrom2": 80.1, "formula": "Be40Sn33Te45Y15", "electron_barrier_eV": 1.01, "hole_barrier_eV": 1.4, "interface_energy_J_per_m2": -0.29, "rough_electron_barriers_at_the_semiconductors_upper_and_lower_faces_from_the_field_in_its_middle_eV": [1.21, 0.8], "k_mesh": [4, 4, 1], "largest_force_eV_per_angstrom": 0.082, "relaxation_settled": true, "thickest_mixed_layer_angstrom": 0.0, "contact_atoms": 48, "contact_atoms_over_3.6_angstrom_from_the_semiconductors": 40, "structure_from_the_learned_potential": {"lattice_angstrom": [[4.002, 8.005, 0.0], [-8.005, 4.002, 0.0], [3.754, -2.073, 40.926]], "species": ["Sn", "Sn", "Sn", "Sn", "Sn", "Sn", "Sn", "Sn", "Y", "Y", "Y", "Y", "Te", "Te", "Te", "Te", "Te", "Be", "Be", "Be", "Be", "Be", "Te", "Te", "Te", "Te", "Te", "Be", "Be", "Be", "Be", "Be", "Te", "Te", "Te", "Te", "Te", "Be", "Be", "Be", "Be", "Be", "Te", "Te", "Te", "Te", "Te", "Be", "Be", "Be", "Be", "Be", "Te", "Te", "Te", "Te", "Te", "Be", "Be", "Be", "Be", "Be", "Te", "Te", "Te", "Te", "Te", "Be", "Be", "Be", "Be", "Be", "Te", "Te", "Te", "Te", "Te", "Be", "Be", "Be", "Be", "Be", "Te", "Te", "Te", "Te", "Te", "Be", "Be", "Be", "Be", "Be", "Te", "Te", "Te", "Te", "Te", "Y", "Y", "Sn", "Y", "Sn", "Sn", "Sn", "Sn", "Sn", "Sn", "Sn", "Sn", "Sn", "Sn", "Sn", "Sn", "Y", "Y", "Y", "Y", "Sn", "Sn", "Sn", "Sn", "Sn", "Sn", "Sn", "Sn", "Sn", "Sn", "Sn", "Sn", "Y", "Y", "Y", "Y"], "cartesian_positions_angstrom": [[-4.028, 4.718, -15.437], [0.029, 3.255, -15.432], [-1.862, 9.246, -15.411], [1.862, 6.744, -15.396], [-1.176, 6.163, -15.275], [-2.825, 1.826, -15.27], [-4.684, 8.077, -15.244], [-7.33, 3.917, -15.256], [-5.995, 5.988, -13.482], [-2.0, 4.002, -13.064], [2.115, 8.074, -12.648], [-2.111, 7.937, -12.652], [0.009, 5.957, -11.464], [-4.012, 2.052, -11.464], [-4.0, 10.006, -11.419], [-3.903, 5.908, -11.274], [-0.093, 2.101, -11.279], [2.048, 5.931, -9.927], [-2.043, 10.076, -9.925], [-6.004, 6.002, -9.863], [-1.872, 6.017, -9.824], [-2.125, 1.989, -9.826], [1.988, 7.956, -8.519], [-6.0, 7.988, -8.498], [-1.982, 8.052, -8.517], [-6.001, 4.016, -8.498], [-1.998, 4.002, -8.456], [-3.992, 8.011, -7.077], [3.994, 8.0, -7.078], [0.002, 8.006, -7.068], [0.007, 3.986, -7.048], [-4.006, 4.02, -7.048], [0.004, 10.007, -5.675], [-4.0, 6.018, -5.671], [-4.002, 10.005, -5.68], [-0.0, 1.986, -5.671], [-0.001, 6.002, -5.675], [2.001, 6.004, -4.245], [-2.001, 2.001, -4.245], [-2.001, 6.004, -4.245], [-2.001, 10.006, -4.245], [-6.004, 6.004, -4.245], [2.001, 8.005, -2.83], [-2.001, 4.002, -2.83], [-2.001, 8.005, -2.83], [-6.004, 4.002, -2.83], [-6.004, 8.005, -2.83], [-4.002, 8.005, -1.415], [0.0, 0.0, -1.415], [0.0, 4.002, -1.415], [0.0, 8.005, -1.415], [-4.002, 4.002, -1.415], [-4.002, 10.006, 0.0], [0.0, 2.001, 0.0], [0.0, 6.004, 0.0], [0.0, 10.006, 0.0], [-4.002, 6.004, 0.0], [-2.001, 6.004, 1.415], [-2.001, 10.006, 1.415], [-6.004, 6.004, 1.415], [2.001, 6.004, 1.415], [-2.001, 2.001, 1.415], [-2.001, 8.005, 2.83], [-6.004, 4.002, 2.83], [-6.004, 8.005, 2.83], [2.001, 8.005, 2.83], [-2.001, 4.002, 2.83], [0.0, 4.002, 4.245], [0.0, 8.005, 4.245], [-4.002, 4.002, 4.245], [-4.002, 8.005, 4.245], [4.002, 8.005, 4.245], [0.002, 6.003, 5.664], [-0.003, 10.006, 5.672], [-4.011, 6.005, 5.661], [-3.999, 10.003, 5.664], [-0.002, 1.999, 5.673], [-2.01, 6.024, 7.052], [2.007, 5.977, 7.066], [-2.003, 2.003, 7.073], [-2.006, 10.011, 7.076], [-6.007, 6.002, 7.078], [-1.978, 4.03, 8.466], [1.978, 7.976, 8.487], [-6.011, 4.002, 8.496], [-2.033, 8.01, 8.504], [-5.975, 7.993, 8.522], [-3.978, 4.064, 9.854], [-4.02, 11.94, 9.881], [-0.053, 7.88, 9.878], [0.02, 4.11, 9.879], [-3.989, 7.976, 9.968], [-3.906, 1.986, 11.229], [-0.059, 2.035, 11.302], [-3.961, 5.969, 11.384], [-4.081, 10.014, 11.402], [0.005, 5.989, 11.463], [2.01, 8.03, 12.681], [-2.044, 4.07, 12.94], [-1.89, 10.801, 13.179], [-6.088, 5.901, 13.555], [-3.043, 1.855, 15.31], [-1.342, 6.073, 15.353], [-5.019, 8.042, 15.456], [-2.162, 8.991, 15.429], [1.658, 6.758, 15.48], [-0.224, 3.135, 15.492], [-7.624, 4.004, 15.499], [-4.078, 4.748, 15.553], [-5.238, 2.874, 17.913], [-1.279, 0.877, 17.953], [-3.253, 6.855, 17.948], [0.761, 4.882, 17.951], [-0.265, 7.868, 17.978], [-4.24, 9.889, 18.007], [-2.23, 3.85, 18.074], [-6.254, 5.877, 17.939], [-2.229, 8.912, 20.495], [1.751, 6.915, 20.499], [-4.241, 4.906, 20.539], [-0.231, 2.911, 20.541], [-3.262, 1.93, 20.569], [-7.22, 3.922, 20.475], [-1.238, 5.89, 20.55], [-5.266, 7.895, 20.475], [-5.245, 2.928, 23.139], [-1.245, 0.932, 22.96], [-3.248, 6.923, 22.974], [0.758, 4.947, 23.157], [-0.254, 7.938, 23.038], [-4.242, 9.933, 22.986], [-2.241, 3.934, 23.17], [-6.251, 5.938, 23.048]]}, "structure_relaxed_in_r2scan": {"lattice_angstrom": [[4.002, 8.005, 0.0], [-8.005, 4.002, 0.0], [3.778, -2.081, 40.909]], "species": ["Sn", "Sn", "Sn", "Sn", "Sn", "Sn", "Sn", "Sn", "Y", "Y", "Y", "Y", "Te", "Te", "Te", "Te", "Te", "Be", "Be", "Be", "Be", "Be", "Te", "Te", "Te", "Te", "Te", "Be", "Be", "Be", "Be", "Be", "Te", "Te", "Te", "Te", "Te", "Be", "Be", "Be", "Be", "Be", "Te", "Te", "Te", "Te", "Te", "Be", "Be", "Be", "Be", "Be", "Te", "Te", "Te", "Te", "Te", "Be", "Be", "Be", "Be", "Be", "Te", "Te", "Te", "Te", "Te", "Be", "Be", "Be", "Be", "Be", "Te", "Te", "Te", "Te", "Te", "Be", "Be", "Be", "Be", "Be", "Te", "Te", "Te", "Te", "Te", "Be", "Be", "Be", "Be", "Be", "Te", "Te", "Te", "Te", "Te", "Y", "Y", "Sn", "Y", "Sn", "Sn", "Sn", "Sn", "Sn", "Sn", "Sn", "Sn", "Sn", "Sn", "Sn", "Sn", "Y", "Y", "Y", "Y", "Sn", "Sn", "Sn", "Sn", "Sn", "Sn", "Sn", "Sn", "Sn", "Sn", "Sn", "Sn", "Y", "Y", "Y", "Y"], "cartesian_positions_angstrom": [[-4.021, 4.796, -15.461], [0.036, 3.206, -15.451], [-1.873, 9.266, -15.422], [1.863, 6.748, -15.396], [-1.17, 6.179, -15.312], [-2.825, 1.803, -15.303], [-4.684, 8.048, -15.294], [-7.35, 3.956, -15.279], [-5.998, 5.99, -13.504], [-1.991, 3.988, -13.161], [2.161, 8.082, -12.701], [-2.144, 7.904, -12.73], [-0.003, 5.966, -11.448], [-3.996, 2.028, -11.452], [-3.994, 9.994, -11.368], [-3.911, 5.903, -11.254], [-0.078, 2.094, -11.25], [2.023, 5.933, -9.935], [-2.014, 10.066, -9.932], [-5.998, 6.002, -9.873], [-1.889, 6.025, -9.84], [-2.104, 1.974, -9.843], [1.988, 7.958, -8.487], [-6.002, 7.993, -8.481], [-1.984, 8.044, -8.484], [-6.0, 4.008, -8.483], [-2.0, 3.999, -8.454], [-3.993, 8.01, -7.078], [3.998, 7.996, -7.081], [0.002, 8.002, -7.064], [0.004, 3.983, -7.06], [-4.003, 4.017, -7.059], [0.004, 10.008, -5.656], [-4.002, 6.014, -5.655], [-4.002, 10.005, -5.659], [0.0, 1.987, -5.655], [-0.003, 5.998, -5.656], [2.001, 6.004, -4.245], [-2.001, 2.001, -4.245], [-2.001, 6.004, -4.245], [-2.001, 10.006, -4.245], [-6.004, 6.004, -4.245], [2.001, 8.005, -2.83], [-2.001, 4.002, -2.83], [-2.001, 8.005, -2.83], [-6.004, 4.002, -2.83], [-6.004, 8.005, -2.83], [-4.002, 8.005, -1.415], [0.0, 0.0, -1.415], [0.0, 4.002, -1.415], [0.0, 8.005, -1.415], [-4.002, 4.002, -1.415], [-4.002, 10.006, 0.0], [0.0, 2.001, 0.0], [0.0, 6.004, 0.0], [0.0, 10.006, 0.0], [-4.002, 6.004, 0.0], [-2.001, 6.004, 1.415], [-2.001, 10.006, 1.415], [-6.004, 6.004, 1.415], [2.001, 6.004, 1.415], [-2.001, 2.001, 1.415], [-2.001, 8.005, 2.83], [-6.004, 4.002, 2.83], [-6.004, 8.005, 2.83], [2.001, 8.005, 2.83], [-2.001, 4.002, 2.83], [0.0, 4.002, 4.245], [0.0, 8.005, 4.245], [-4.002, 4.002, 4.245], [-4.002, 8.005, 4.245], [4.002, 8.005, 4.245], [0.008, 6.002, 5.652], [0.004, 10.006, 5.658], [-4.007, 6.004, 5.648], [-3.993, 10.002, 5.65], [0.003, 1.999, 5.658], [-2.004, 6.016, 7.056], [2.016, 5.976, 7.068], [-1.998, 1.999, 7.08], [-1.998, 10.006, 7.081], [-6.002, 6.0, 7.084], [-1.973, 4.029, 8.456], [1.988, 7.969, 8.465], [-6.001, 4.0, 8.485], [-2.018, 8.002, 8.486], [-5.976, 7.992, 8.507], [-3.971, 4.04, 9.866], [-4.008, 11.959, 9.882], [-0.043, 7.878, 9.887], [0.029, 4.098, 9.895], [-3.98, 7.973, 9.963], [-3.895, 1.958, 11.21], [-0.074, 2.04, 11.285], [-3.953, 5.96, 11.361], [-4.057, 10.017, 11.364], [-0.002, 5.985, 11.449], [2.033, 8.014, 12.717], [-2.1, 4.106, 13.101], [-1.892, 10.832, 13.207], [-6.104, 5.921, 13.554], [-3.104, 1.841, 15.34], [-1.301, 6.093, 15.402], [-5.042, 8.026, 15.502], [-2.185, 8.977, 15.424], [1.681, 6.76, 15.509], [-0.222, 3.097, 15.51], [-7.567, 3.981, 15.534], [-4.126, 4.798, 15.588], [-5.272, 2.886, 17.86], [-1.304, 0.93, 17.904], [-3.261, 6.861, 17.938], [0.721, 4.905, 17.935], [-0.28, 7.916, 17.986], [-4.272, 9.914, 18.02], [-2.262, 3.877, 18.038], [-6.266, 5.902, 17.945], [-2.219, 8.938, 20.506], [1.736, 6.928, 20.514], [-4.243, 4.914, 20.507], [-0.237, 2.927, 20.524], [-3.251, 1.919, 20.535], [-7.245, 3.936, 20.468], [-1.221, 5.913, 20.529], [-5.278, 7.922, 20.485], [-5.236, 2.928, 23.143], [-1.217, 0.93, 23.002], [-3.224, 6.931, 22.977], [0.783, 4.92, 23.139], [-0.231, 7.94, 23.059], [-4.222, 9.925, 22.95], [-2.223, 3.93, 23.126], [-6.205, 5.929, 23.041]]}}, {"contact_face": "(110)", "contact_strains_percent": [4.4, -1.6], "area_angstrom2": 96.1, "formula": "Be48Sn38Te54Y19", "electron_barrier_eV": 1.19, "hole_barrier_eV": 1.22, "interface_energy_J_per_m2": -0.12, "rough_electron_barriers_at_the_semiconductors_upper_and_lower_faces_from_the_field_in_its_middle_eV": [1.08, 1.29], "k_mesh": [4, 2, 1], "largest_force_eV_per_angstrom": 0.039, "relaxation_settled": true, "thickest_mixed_layer_angstrom": 0.0, "contact_atoms": 57, "contact_atoms_over_3.6_angstrom_from_the_semiconductors": 46, "structure_from_the_learned_potential": {"lattice_angstrom": [[8.005, 0.0, 0.0], [0.0, 12.007, 0.0], [-0.778, -2.451, 41.49]], "species": ["Sn", "Sn", "Sn", "Y", "Y", "Y", "Sn", "Sn", "Sn", "Sn", "Sn", "Sn", "Y", "Y", "Y", "Sn", "Sn", "Y", "Te", "Y", "Te", "Te", "Te", "Te", "Te", "Be", "Be", "Be", "Be", "Be", "Be", "Te", "Te", "Te", "Te", "Te", "Te", "Be", "Be", "Be", "Be", "Be", "Be", "Te", "Te", "Te", "Te", "Te", "Te", "Be", "Be", "Be", "Be", "Be", "Be", "Te", "Te", "Te", "Te", "Te", "Te", "Be", "Be", "Be", "Be", "Be", "Be", "Te", "Te", "Te", "Te", "Te", "Te", "Be", "Be", "Be", "Be", "Be", "Be", "Te", "Te", "Te", "Te", "Te", "Te", "Be", "Be", "Be", "Be", "Be", "Be", "Te", "Te", "Te", "Te", "Te", "Te", "Be", "Be", "Be", "Be", "Be", "Be", "Te", "Te", "Te", "Te", "Te", "Te", "Be", "Be", "Be", "Be", "Be", "Be", "Te", "Te", "Te", "Te", "Te", "Te", "Y", "Y", "Y", "Sn", "Sn", "Y", "Y", "Sn", "Sn", "Sn", "Sn", "Sn", "Sn", "Sn", "Sn", "Y", "Y", "Y", "Sn", "Sn", "Sn", "Sn", "Sn", "Sn", "Sn", "Sn", "Sn", "Sn", "Sn", "Y", "Y", "Y", "Sn", "Sn", "Sn", "Sn", "Sn", "Sn"], "cartesian_positions_angstrom": [[4.371, 1.258, -17.549], [1.54, 5.55, -17.37], [7.028, 9.455, -17.454], [7.128, 3.022, -17.523], [1.723, 11.297, -17.362], [4.166, 7.82, -17.227], [6.836, 6.518, -15.736], [4.308, 4.779, -15.722], [1.737, 2.325, -15.465], [4.237, 10.66, -15.371], [7.441, 0.377, -15.345], [1.899, 8.797, -15.045], [4.681, 1.738, -14.6], [6.968, 9.397, -14.323], [1.523, 5.707, -14.228], [7.043, 3.716, -14.518], [4.267, 7.906, -13.456], [1.955, 11.674, -13.178], [4.282, 1.482, -11.577], [6.238, 3.813, -11.562], [0.468, 1.869, -11.549], [0.028, 6.289, -11.431], [7.681, 10.22, -11.392], [3.718, 9.878, -11.315], [3.957, 5.802, -11.356], [6.548, 0.473, -10.794], [1.939, 5.977, -9.923], [1.784, 9.922, -9.893], [2.194, 1.893, -9.879], [5.992, 6.192, -9.871], [5.723, 10.048, -9.846], [2.074, 3.95, -8.553], [6.072, 4.077, -8.54], [2.009, 11.935, -8.485], [1.914, 7.958, -8.47], [5.927, 8.084, -8.457], [6.024, 0.019, -8.457], [4.051, 4.031, -7.116], [0.054, 3.988, -7.111], [3.989, 0.017, -7.067], [3.926, 8.021, -7.052], [8.022, 11.983, -7.05], [7.956, 7.988, -7.042], [4.008, 2.025, -5.682], [3.998, 6.006, -5.671], [4.002, 10.023, -5.658], [0.004, 1.998, -5.677], [0.001, 5.978, -5.666], [0.002, 9.99, -5.649], [6.004, 10.006, -4.245], [6.004, 2.001, -4.245], [6.004, 6.004, -4.245], [2.001, 10.006, -4.245], [2.001, 2.001, -4.245], [2.001, 6.004, -4.245], [6.004, 12.007, -2.83], [6.004, 4.002, -2.83], [6.004, 8.005, -2.83], [2.001, 12.007, -2.83], [2.001, 4.002, -2.83], [2.001, 8.005, -2.83], [0.0, 8.005, -1.415], [0.0, 0.0, -1.415], [0.0, 4.002, -1.415], [4.002, 8.005, -1.415], [4.002, 0.0, -1.415], [4.002, 4.002, -1.415], [0.0, 10.006, 0.0], [0.0, 2.001, 0.0], [0.0, 6.004, 0.0], [4.002, 10.006, 0.0], [4.002, 2.001, 0.0], [4.002, 6.004, 0.0], [2.001, 6.004, 1.415], [2.001, 10.006, 1.415], [2.001, 2.001, 1.415], [6.004, 6.004, 1.415], [6.004, 10.006, 1.415], [6.004, 2.001, 1.415], [2.001, 8.005, 2.83], [2.001, 12.007, 2.83], [2.001, 4.002, 2.83], [6.004, 8.005, 2.83], [6.004, 12.007, 2.83], [6.004, 4.002, 2.83], [4.002, 4.002, 4.245], [4.002, 8.005, 4.245], [4.002, 0.0, 4.245], [8.005, 4.002, 4.245], [8.005, 8.005, 4.245], [8.005, 0.0, 4.245], [3.998, 6.001, 5.662], [3.99, 10.011, 5.673], [4.0, 1.995, 5.676], [0.0, 6.005, 5.666], [0.012, 10.01, 5.665], [8.006, 1.992, 5.668], [6.009, 10.06, 7.037], [5.996, 5.977, 7.055], [2.002, 6.002, 7.061], [6.008, 1.984, 7.072], [1.994, 1.97, 7.08], [1.994, 10.032, 7.098], [6.006, 8.028, 8.392], [1.987, 4.014, 8.458], [6.007, 3.978, 8.503], [1.996, 7.998, 8.533], [6.011, 0.006, 8.52], [1.995, 11.988, 8.556], [3.95, 3.86, 9.846], [4.098, 8.022, 9.829], [7.9, 8.043, 9.862], [4.03, 0.073, 9.919], [0.036, 3.948, 9.887], [7.979, 0.009, 9.964], [4.082, 6.007, 11.245], [3.805, 1.963, 11.382], [7.944, 9.982, 11.364], [7.937, 5.967, 11.396], [0.083, 2.039, 11.404], [4.099, 10.021, 11.466], [2.032, 7.944, 12.163], [5.854, 3.744, 12.447], [6.061, 8.052, 12.842], [5.998, 0.656, 14.322], [3.404, 4.388, 14.452], [0.83, 2.369, 14.481], [3.398, 10.65, 14.582], [0.777, 8.443, 14.812], [3.743, 7.274, 15.255], [6.058, 3.56, 15.698], [0.584, 11.555, 15.781], [6.101, 9.541, 15.799], [0.713, 5.55, 15.812], [3.546, 1.609, 15.98], [6.136, 6.745, 17.264], [3.572, 4.706, 17.777], [6.181, 0.605, 17.714], [0.714, 8.997, 17.855], [3.516, 10.635, 17.648], [0.789, 2.682, 17.616], [3.496, 7.774, 19.182], [6.22, 3.701, 19.224], [0.854, 11.873, 19.305], [0.803, 5.791, 19.008], [3.491, 1.758, 19.174], [6.099, 9.734, 19.334], [0.884, 8.792, 20.95], [3.452, 4.858, 21.003], [6.192, 0.872, 20.861], [6.201, 6.7, 20.73], [0.871, 2.826, 20.897], [3.528, 10.928, 20.806], [0.759, 5.861, 22.522], [3.535, 1.968, 22.699], [6.246, 9.75, 22.453], [6.093, 3.873, 22.602], [1.005, 11.852, 22.552], [3.584, 7.957, 22.425]]}, "structure_relaxed_in_r2scan": {"lattice_angstrom": [[8.005, 0.0, 0.0], [0.0, 12.007, 0.0], [-0.831, -2.704, 41.527]], "species": ["Sn", "Sn", "Sn", "Y", "Y", "Y", "Sn", "Sn", "Sn", "Sn", "Sn", "Sn", "Y", "Y", "Y", "Sn", "Sn", "Y", "Te", "Y", "Te", "Te", "Te", "Te", "Te", "Be", "Be", "Be", "Be", "Be", "Be", "Te", "Te", "Te", "Te", "Te", "Te", "Be", "Be", "Be", "Be", "Be", "Be", "Te", "Te", "Te", "Te", "Te", "Te", "Be", "Be", "Be", "Be", "Be", "Be", "Te", "Te", "Te", "Te", "Te", "Te", "Be", "Be", "Be", "Be", "Be", "Be", "Te", "Te", "Te", "Te", "Te", "Te", "Be", "Be", "Be", "Be", "Be", "Be", "Te", "Te", "Te", "Te", "Te", "Te", "Be", "Be", "Be", "Be", "Be", "Be", "Te", "Te", "Te", "Te", "Te", "Te", "Be", "Be", "Be", "Be", "Be", "Be", "Te", "Te", "Te", "Te", "Te", "Te", "Be", "Be", "Be", "Be", "Be", "Be", "Te", "Te", "Te", "Te", "Te", "Te", "Y", "Y", "Y", "Sn", "Sn", "Y", "Y", "Sn", "Sn", "Sn", "Sn", "Sn", "Sn", "Sn", "Sn", "Y", "Y", "Y", "Sn", "Sn", "Sn", "Sn", "Sn", "Sn", "Sn", "Sn", "Sn", "Sn", "Sn", "Y", "Y", "Y", "Sn", "Sn", "Sn", "Sn", "Sn", "Sn"], "cartesian_positions_angstrom": [[4.384, 1.461, -17.596], [1.565, 5.658, -17.404], [7.046, 9.607, -17.472], [7.104, 3.154, -17.516], [1.741, 11.505, -17.324], [4.205, 7.841, -17.402], [6.879, 6.581, -15.799], [4.386, 4.827, -15.774], [1.699, 2.423, -15.512], [4.224, 10.627, -15.435], [7.356, 0.446, -15.439], [1.847, 8.79, -15.269], [4.642, 1.77, -14.617], [6.942, 9.45, -14.38], [1.592, 5.728, -14.278], [7.043, 3.741, -14.473], [4.244, 7.829, -13.648], [1.972, 11.627, -13.186], [4.268, 1.467, -11.579], [6.222, 3.808, -11.551], [0.47, 1.838, -11.546], [0.079, 6.226, -11.395], [7.65, 10.173, -11.405], [3.697, 9.806, -11.338], [3.984, 5.801, -11.291], [6.558, 0.462, -10.818], [1.974, 5.941, -9.888], [1.786, 9.916, -9.9], [2.19, 1.872, -9.878], [6.02, 6.153, -9.856], [5.694, 9.99, -9.863], [2.07, 3.921, -8.518], [6.078, 4.038, -8.508], [1.997, 11.924, -8.477], [1.912, 7.95, -8.46], [5.931, 8.047, -8.451], [6.008, -0.021, -8.475], [4.052, 4.016, -7.105], [0.051, 3.97, -7.096], [3.983, -0.002, -7.07], [3.928, 8.008, -7.056], [8.006, 11.971, -7.063], [7.956, 7.981, -7.041], [4.009, 2.009, -5.673], [3.996, 6.0, -5.66], [4.001, 10.01, -5.651], [-0.001, 1.982, -5.665], [0.001, 5.972, -5.655], [-0.0, 9.987, -5.642], [6.004, 10.006, -4.245], [6.004, 2.001, -4.245], [6.004, 6.004, -4.245], [2.001, 10.006, -4.245], [2.001, 2.001, -4.245], [2.001, 6.004, -4.245], [6.004, 12.007, -2.83], [6.004, 4.002, -2.83], [6.004, 8.005, -2.83], [2.001, 12.007, -2.83], [2.001, 4.002, -2.83], [2.001, 8.005, -2.83], [0.0, 8.005, -1.415], [0.0, 0.0, -1.415], [0.0, 4.002, -1.415], [4.002, 8.005, -1.415], [4.002, 0.0, -1.415], [4.002, 4.002, -1.415], [0.0, 10.006, 0.0], [0.0, 2.001, 0.0], [0.0, 6.004, 0.0], [4.002, 10.006, 0.0], [4.002, 2.001, 0.0], [4.002, 6.004, 0.0], [2.001, 6.004, 1.415], [2.001, 10.006, 1.415], [2.001, 2.001, 1.415], [6.004, 6.004, 1.415], [6.004, 10.006, 1.415], [6.004, 2.001, 1.415], [2.001, 8.005, 2.83], [2.001, 12.007, 2.83], [2.001, 4.002, 2.83], [6.004, 8.005, 2.83], [6.004, 12.007, 2.83], [6.004, 4.002, 2.83], [4.002, 4.002, 4.245], [4.002, 8.005, 4.245], [4.002, 0.0, 4.245], [8.005, 4.002, 4.245], [8.005, 8.005, 4.245], [8.005, 0.0, 4.245], [4.004, 6.0, 5.652], [3.999, 10.013, 5.666], [4.007, 1.994, 5.67], [0.005, 6.006, 5.653], [0.018, 10.011, 5.654], [8.014, 1.991, 5.661], [6.023, 10.044, 7.045], [6.006, 5.98, 7.054], [2.008, 5.999, 7.061], [6.018, 1.978, 7.075], [2.004, 1.971, 7.089], [2.0, 10.024, 7.098], [6.017, 8.023, 8.401], [1.994, 4.011, 8.456], [6.026, 3.979, 8.477], [2.008, 7.992, 8.506], [6.036, -0.006, 8.515], [2.008, 11.988, 8.548], [3.975, 3.88, 9.829], [4.094, 8.019, 9.835], [7.934, 8.02, 9.863], [4.056, 0.037, 9.92], [0.046, 3.932, 9.901], [8.0, -0.01, 9.985], [4.125, 6.003, 11.229], [3.851, 1.973, 11.312], [7.998, 9.945, 11.352], [7.962, 5.966, 11.381], [0.093, 2.036, 11.421], [4.106, 10.0, 11.464], [2.081, 7.876, 12.303], [5.857, 3.724, 12.519], [6.107, 8.069, 12.915], [5.973, 0.719, 14.412], [3.396, 4.397, 14.438], [0.808, 2.464, 14.563], [3.36, 10.691, 14.596], [0.798, 8.587, 14.832], [3.761, 7.304, 15.24], [6.077, 3.712, 15.776], [0.557, 11.643, 15.85], [6.075, 9.612, 15.823], [0.81, 5.698, 15.778], [3.529, 1.668, 16.024], [6.121, 6.73, 17.227], [3.485, 4.825, 17.79], [6.123, 0.575, 17.753], [0.662, 8.943, 17.862], [3.435, 10.654, 17.638], [0.748, 2.728, 17.669], [3.438, 7.82, 19.172], [6.173, 3.747, 19.242], [0.828, 11.821, 19.3], [0.761, 5.795, 19.248], [3.497, 1.861, 19.218], [6.063, 9.729, 19.346], [0.872, 8.782, 20.979], [3.414, 4.822, 20.945], [6.174, 0.824, 20.886], [6.089, 6.777, 20.755], [0.844, 2.685, 20.921], [3.52, 10.962, 20.802], [0.734, 5.829, 22.509], [3.541, 1.898, 22.648], [6.224, 9.69, 22.464], [6.124, 3.816, 22.537], [0.959, 11.812, 22.58], [3.483, 7.908, 22.478]]}}, {"contact_face": "(210)", "contact_strains_percent": [4.4, -6.6], "area_angstrom2": 96.1, "formula": "Be48Sn35Te56Y16", "electron_barrier_eV": 1.9, "hole_barrier_eV": 0.51, "interface_energy_J_per_m2": -0.17, "rough_electron_barriers_at_the_semiconductors_upper_and_lower_faces_from_the_field_in_its_middle_eV": [1.96, 1.84], "k_mesh": [4, 4, 1], "largest_force_eV_per_angstrom": 0.083, "relaxation_settled": true, "thickest_mixed_layer_angstrom": 1.9, "contact_atoms": 51, "contact_atoms_over_3.6_angstrom_from_the_semiconductors": 38, "structure_from_the_learned_potential": {"lattice_angstrom": [[4.002, 8.005, 0.0], [-8.005, 8.005, 0.0], [-1.286, 3.515, 40.573]], "species": ["Sn", "Sn", "Sn", "Sn", "Y", "Y", "Sn", "Sn", "Sn", "Sn", "Sn", "Sn", "Te", "Y", "Sn", "Y", "Y", "Te", "Te", "Te", "Te", "Te", "Te", "Be", "Be", "Be", "Be", "Be", "Be", "Te", "Te", "Te", "Te", "Te", "Te", "Be", "Be", "Be", "Be", "Be", "Be", "Te", "Te", "Te", "Te", "Te", "Te", "Be", "Be", "Be", "Be", "Be", "Be", "Te", "Te", "Te", "Te", "Te", "Te", "Be", "Be", "Be", "Be", "Be", "Be", "Te", "Te", "Te", "Te", "Te", "Te", "Be", "Be", "Be", "Be", "Be", "Be", "Te", "Te", "Te", "Te", "Te", "Te", "Be", "Be", "Be", "Be", "Be", "Be", "Te", "Te", "Te", "Te", "Te", "Te", "Be", "Be", "Be", "Be", "Be", "Be", "Te", "Te", "Te", "Te", "Te", "Te", "Be", "Be", "Be", "Be", "Be", "Be", "Te", "Te", "Te", "Te", "Te", "Te", "Y", "Sn", "Y", "Y", "Te", "Sn", "Sn", "Sn", "Sn", "Sn", "Y", "Y", "Sn", "Sn", "Sn", "Sn", "Y", "Y", "Sn", "Sn", "Sn", "Sn", "Sn", "Sn", "Y", "Y", "Sn", "Sn", "Sn", "Sn", "Sn", "Sn", "Y", "Y", "Sn", "Sn"], "cartesian_positions_angstrom": [[-6.608, 7.488, -17.229], [-0.496, 7.546, -17.273], [-2.368, 3.521, -17.287], [-4.613, 11.671, -16.9], [-1.504, 10.429, -16.537], [-3.501, 6.349, -16.469], [2.296, 6.423, -15.559], [0.653, 2.266, -15.87], [-0.525, 5.074, -15.17], [1.543, 9.406, -15.141], [-3.792, 9.139, -14.476], [-6.331, 7.647, -14.344], [-0.94, 12.559, -14.369], [-3.866, 12.308, -13.735], [-1.08, 7.909, -14.198], [1.864, 7.891, -12.438], [-2.245, 4.104, -12.625], [-4.007, 10.104, -11.534], [-0.148, 2.03, -11.49], [-0.016, 5.883, -11.252], [-4.025, 14.014, -11.272], [0.014, 10.017, -11.306], [-3.889, 6.22, -11.279], [-6.063, 9.99, -10.083], [-2.049, 10.038, -9.986], [-5.892, 6.015, -9.939], [1.988, 5.866, -9.829], [-2.006, 6.099, -9.807], [2.006, 10.019, -9.85], [-1.998, 12.016, -8.537], [-6.004, 8.035, -8.563], [-6.004, 11.895, -8.487], [-1.99, 8.099, -8.462], [1.998, 7.963, -8.48], [-1.991, 4.023, -8.442], [-4.016, 8.04, -7.096], [-3.983, 11.985, -7.09], [-0.012, 12.01, -7.076], [-7.982, 7.999, -7.1], [0.0, 8.032, -7.054], [0.005, 3.978, -7.049], [0.0, 1.979, -5.652], [0.003, 6.003, -5.663], [0.003, 10.022, -5.646], [-4.012, 6.021, -5.678], [-4.001, 10.008, -5.65], [-3.998, 13.999, -5.681], [-2.001, 14.008, -4.245], [-6.004, 10.006, -4.245], [2.001, 6.004, -4.245], [-2.001, 2.001, -4.245], [-2.001, 6.004, -4.245], [-2.001, 10.006, -4.245], [-6.004, 8.005, -2.83], [-6.004, 12.007, -2.83], [2.001, 8.005, -2.83], [-2.001, 4.002, -2.83], [-2.001, 8.005, -2.83], [-2.001, 12.007, -2.83], [-4.002, 4.002, -1.415], [-4.002, 8.005, -1.415], [-4.002, 12.007, -1.415], [0.0, 0.0, -1.415], [0.0, 4.002, -1.415], [0.0, 8.005, -1.415], [-4.002, 6.004, 0.0], [-4.002, 10.006, 0.0], [-4.002, 14.008, 0.0], [0.0, 2.001, 0.0], [0.0, 6.004, 0.0], [0.0, 10.006, 0.0], [-2.001, 2.001, 1.415], [-2.001, 6.004, 1.415], [-2.001, 10.006, 1.415], [-6.004, 6.004, 1.415], [-6.004, 10.006, 1.415], [2.001, 6.004, 1.415], [-2.001, 4.002, 2.83], [-2.001, 8.005, 2.83], [-2.001, 12.007, 2.83], [-6.004, 8.005, 2.83], [-6.004, 12.007, 2.83], [2.001, 8.005, 2.83], [0.0, 0.0, 4.245], [0.0, 4.002, 4.245], [0.0, 8.005, 4.245], [-4.002, 4.002, 4.245], [-4.002, 8.005, 4.245], [-4.002, 12.007, 4.245], [-0.008, 1.996, 5.664], [0.019, 6.009, 5.653], [-0.01, 10.003, 5.672], [-4.006, 5.998, 5.65], [-4.006, 10.007, 5.655], [-4.0, 14.008, 5.66], [-1.991, 6.006, 7.042], [-6.006, 9.997, 7.074], [-6.007, 6.004, 7.079], [2.012, 5.989, 7.09], [-2.012, 2.011, 7.093], [-2.017, 10.017, 7.092], [-1.969, 4.034, 8.471], [-2.062, 7.982, 8.466], [2.021, 7.994, 8.513], [-6.024, 11.982, 8.495], [-5.977, 8.003, 8.498], [-2.013, 12.025, 8.504], [-0.093, 7.871, 9.854], [-3.968, 4.177, 9.874], [-4.048, 12.006, 9.902], [-7.924, 8.018, 9.953], [0.006, 3.983, 9.965], [-4.01, 7.904, 9.984], [0.198, 10.048, 11.047], [-4.081, 13.99, 11.327], [-0.186, 5.933, 11.362], [-4.002, 9.994, 11.323], [0.064, 1.954, 11.476], [-4.051, 6.006, 11.481], [1.772, 7.866, 12.446], [-1.718, 10.778, 12.983], [-2.241, 13.9, 13.734], [-5.795, 10.022, 13.778], [-1.068, 8.257, 14.151], [1.742, 5.01, 14.556], [-0.25, 0.471, 14.808], [-3.478, 4.635, 14.812], [-4.605, 7.561, 15.777], [-3.408, 11.475, 15.589], [-0.838, 3.423, 16.11], [1.002, 7.594, 16.223], [-4.122, 14.215, 16.7], [-1.995, 6.262, 16.862], [-5.925, 10.263, 16.951], [0.064, 10.475, 16.852], [-2.717, 9.107, 17.965], [-5.422, 5.052, 17.768], [1.098, 5.082, 18.053], [-0.888, 1.053, 18.12], [-5.833, 7.906, 18.924], [-4.038, 11.768, 18.986], [0.199, 7.883, 19.234], [-1.989, 3.884, 19.079], [1.103, 2.689, 20.097], [3.308, 6.591, 20.038], [-2.95, 6.646, 20.065], [-0.781, 10.754, 20.033], [2.21, 9.308, 21.32], [0.138, 5.467, 21.267], [-3.806, 9.533, 21.094], [-1.734, 13.454, 21.057], [-2.784, 4.127, 22.266], [-0.745, 8.306, 22.265], [-6.86, 8.325, 22.132], [-5.083, 12.441, 22.361]]}, "structure_relaxed_in_r2scan": {"lattice_angstrom": [[4.002, 8.005, 0.0], [-8.005, 8.005, 0.0], [-1.316, 3.516, 40.562]], "species": ["Sn", "Sn", "Sn", "Sn", "Y", "Y", "Sn", "Sn", "Sn", "Sn", "Sn", "Sn", "Te", "Y", "Sn", "Y", "Y", "Te", "Te", "Te", "Te", "Te", "Te", "Be", "Be", "Be", "Be", "Be", "Be", "Te", "Te", "Te", "Te", "Te", "Te", "Be", "Be", "Be", "Be", "Be", "Be", "Te", "Te", "Te", "Te", "Te", "Te", "Be", "Be", "Be", "Be", "Be", "Be", "Te", "Te", "Te", "Te", "Te", "Te", "Be", "Be", "Be", "Be", "Be", "Be", "Te", "Te", "Te", "Te", "Te", "Te", "Be", "Be", "Be", "Be", "Be", "Be", "Te", "Te", "Te", "Te", "Te", "Te", "Be", "Be", "Be", "Be", "Be", "Be", "Te", "Te", "Te", "Te", "Te", "Te", "Be", "Be", "Be", "Be", "Be", "Be", "Te", "Te", "Te", "Te", "Te", "Te", "Be", "Be", "Be", "Be", "Be", "Be", "Te", "Te", "Te", "Te", "Te", "Te", "Y", "Sn", "Y", "Y", "Te", "Sn", "Sn", "Sn", "Sn", "Sn", "Y", "Y", "Sn", "Sn", "Sn", "Sn", "Y", "Y", "Sn", "Sn", "Sn", "Sn", "Sn", "Sn", "Y", "Y", "Sn", "Sn", "Sn", "Sn", "Sn", "Sn", "Y", "Y", "Sn", "Sn"], "cartesian_positions_angstrom": [[-6.583, 7.447, -17.227], [-0.493, 7.504, -17.259], [-2.388, 3.525, -17.3], [-4.56, 11.719, -17.04], [-1.456, 10.414, -16.5], [-3.476, 6.325, -16.357], [2.319, 6.458, -15.604], [0.601, 2.289, -15.948], [-0.472, 5.08, -15.158], [1.515, 9.423, -15.098], [-3.795, 9.167, -14.528], [-6.348, 7.748, -14.325], [-0.965, 12.529, -14.327], [-3.904, 12.287, -13.774], [-1.122, 7.868, -14.189], [1.878, 7.881, -12.422], [-2.249, 4.091, -12.606], [-4.014, 10.099, -11.538], [-0.144, 2.026, -11.47], [-0.031, 5.9, -11.23], [-4.021, 14.005, -11.295], [0.022, 10.011, -11.279], [-3.901, 6.18, -11.258], [-6.052, 9.994, -10.064], [-2.058, 10.035, -9.971], [-5.914, 6.008, -9.924], [1.992, 5.872, -9.832], [-2.02, 6.082, -9.787], [2.002, 10.016, -9.837], [-2.006, 12.011, -8.524], [-6.006, 8.03, -8.56], [-6.004, 11.907, -8.488], [-2.001, 8.087, -8.46], [2.002, 7.964, -8.472], [-1.992, 4.013, -8.427], [-4.02, 8.032, -7.091], [-3.991, 11.984, -7.086], [-0.014, 12.006, -7.07], [-7.982, 7.995, -7.094], [-0.004, 8.026, -7.058], [0.006, 3.98, -7.048], [0.002, 1.98, -5.653], [0.003, 6.005, -5.66], [0.003, 10.014, -5.646], [-4.012, 6.018, -5.674], [-4.003, 10.006, -5.652], [-3.998, 13.998, -5.676], [-2.001, 14.008, -4.245], [-6.004, 10.006, -4.245], [2.001, 6.004, -4.245], [-2.001, 2.001, -4.245], [-2.001, 6.004, -4.245], [-2.001, 10.006, -4.245], [-6.004, 8.005, -2.83], [-6.004, 12.007, -2.83], [2.001, 8.005, -2.83], [-2.001, 4.002, -2.83], [-2.001, 8.005, -2.83], [-2.001, 12.007, -2.83], [-4.002, 4.002, -1.415], [-4.002, 8.005, -1.415], [-4.002, 12.007, -1.415], [0.0, 0.0, -1.415], [0.0, 4.002, -1.415], [0.0, 8.005, -1.415], [-4.002, 6.004, 0.0], [-4.002, 10.006, 0.0], [-4.002, 14.008, 0.0], [0.0, 2.001, 0.0], [0.0, 6.004, 0.0], [0.0, 10.006, 0.0], [-2.001, 2.001, 1.415], [-2.001, 6.004, 1.415], [-2.001, 10.006, 1.415], [-6.004, 6.004, 1.415], [-6.004, 10.006, 1.415], [2.001, 6.004, 1.415], [-2.001, 4.002, 2.83], [-2.001, 8.005, 2.83], [-2.001, 12.007, 2.83], [-6.004, 8.005, 2.83], [-6.004, 12.007, 2.83], [2.001, 8.005, 2.83], [0.0, 0.0, 4.245], [0.0, 4.002, 4.245], [0.0, 8.005, 4.245], [-4.002, 4.002, 4.245], [-4.002, 8.005, 4.245], [-4.002, 12.007, 4.245], [-0.008, 1.997, 5.66], [0.019, 6.008, 5.651], [-0.008, 10.001, 5.664], [-4.007, 5.999, 5.649], [-4.011, 10.007, 5.652], [-4.003, 14.008, 5.66], [-1.99, 6.003, 7.033], [-6.007, 9.991, 7.068], [-6.008, 6.005, 7.071], [2.011, 5.985, 7.087], [-2.011, 2.003, 7.079], [-2.019, 10.012, 7.073], [-1.973, 4.025, 8.451], [-2.056, 7.983, 8.447], [2.022, 7.995, 8.506], [-6.023, 11.974, 8.49], [-5.987, 8.0, 8.495], [-2.014, 12.02, 8.483], [-0.094, 7.893, 9.825], [-3.974, 4.159, 9.841], [-4.036, 12.0, 9.876], [-7.929, 8.005, 9.946], [-0.003, 3.97, 9.934], [-4.003, 7.895, 9.949], [0.206, 10.054, 11.052], [-4.096, 13.964, 11.324], [-0.198, 5.94, 11.299], [-3.976, 9.981, 11.296], [0.061, 1.954, 11.454], [-4.067, 5.995, 11.448], [1.761, 7.867, 12.394], [-1.731, 10.772, 12.994], [-2.233, 13.909, 13.709], [-5.777, 9.952, 13.733], [-1.012, 8.21, 14.099], [1.79, 4.884, 14.715], [-0.232, 0.458, 14.766], [-3.507, 4.682, 14.875], [-4.629, 7.537, 15.851], [-3.424, 11.493, 15.628], [-0.863, 3.39, 16.144], [1.09, 7.638, 16.193], [-4.038, 14.291, 16.79], [-1.943, 6.396, 16.784], [-5.913, 10.274, 16.906], [0.043, 10.476, 16.813], [-2.736, 9.194, 18.094], [-5.412, 5.041, 17.834], [1.125, 5.094, 18.004], [-0.945, 1.079, 18.188], [-5.808, 7.908, 18.953], [-4.044, 11.83, 19.025], [0.173, 7.889, 19.206], [-1.956, 3.928, 19.12], [1.105, 2.715, 20.052], [3.255, 6.615, 20.121], [-2.891, 6.644, 20.06], [-0.71, 10.77, 20.046], [2.157, 9.39, 21.253], [0.182, 5.441, 21.435], [-3.883, 9.505, 21.139], [-1.736, 13.46, 21.086], [-2.79, 4.138, 22.303], [-0.804, 8.283, 22.204], [-6.899, 8.346, 22.17], [-5.01, 12.36, 22.364]]}}], "notes_on_the_results": {"notes": ["in cells 1, 2 and 3 the two interfaces together are rich in the semiconductor's anions, as the search could choose among a face's endings and add atoms; a real contact with fewer to draw on could have another barrier", "in 1 of its 3 cells the two crystals have mixed, so the interface isn't abrupt: the barrier there is that of the mixed layer found, and not of the contact's own crystal and face, and the interface energy includes the heat of that reaction, as far as this thin cell and short search let it go", "the search could add or remove atoms at the chemical potentials given, as if from a reservoir, and the interface energy includes what that gained; had the two crystals been their only source, with pure elements left over, the same cells would give 0.50 J/m², or less if those elements reacted in turn"]}, "run_times": ["structure search with the learned potential PET-MAD, 3 runs (133 to 159 atoms): 432 to 893 s each on 16 vCPUs (AMD EPYC).", "r²SCAN relaxation in our DFT code, 3 runs (133 to 159 atoms): 105 to 281 s each on 16 vCPUs (AMD EPYC).", "r²SCAN single point in our DFT code (133 atoms): 1,792 s on 16 vCPUs (Intel Xeon).", "r²SCAN single point in our DFT code (159 atoms): 148 s on 16 vCPUs (AMD EPYC).", "r²SCAN single point in our DFT code (155 atoms): 175 s on 60 vCPUs (AMD EPYC)."]}